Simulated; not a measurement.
{"formula": "AgHg2InTe4", "space_group": "I-42m", "property": "vacancy", "of": {"defect": "Hg vacancy", "charge": 0}, "method": {"name": "r²SCAN+rVV10 supercell, relaxed in a fixed cell", "program": "dft", "known_error": "In 25 pure metals the vacancy's energy was 0.3 eV from the measured one on average and up to 1.1 eV off, and five vacancies other than O's in compounds with a gap were 0.2 to 1.1 eV too low; no alloy or metallic compound was checked, and of magnetic compounds only two oxides, whose O vacancies were 0.3 and 0.9 eV too high."}, "notes": ["It is in a supercell of 48 atoms that repeats every 12.1 Å.", "In the compound the chemical potential of Hg is at most its element's, and wherever it is lower, the vacancy costs less by as much.", "This functional tends to spread holes that may really be localised, with a distortion and a deep level, and no starting structure was made to localise a single one.", "Only the neutral defect was calculated, though in a crystal with a gap a charged one may cost less.", "The values leave out spin–orbit coupling.", "The remaining notes are on the crystal's structure and ground state.", "r²SCAN+rVV10 puts Cu's and Ag's filled d levels too high, so such a compound's gap is typically 0.6 to 1.1 eV too narrow, and can close."], "caution": "Some of these results are doubtful; see the notes after them.", "values": {"formation_energy_with_its_atom_put_in_its_element_eV": 0.95, "the_same_with_no_atom_moved_eV": 1.68, "element_as": "solid Hg (space group R-3m)", "change_of_net_moment_muB": 0.0}, "structure": {"cell": {"a": 6.5, "c": 12.903}, "sites": [["Ag", "2a", 0, 0, 0], ["Hg", "4d", 0, 0.5, 0.25], ["In", "2b", 0, 0, 0.5], ["Te", "8i", 0.2475, 0.2475, 0.1223]], "relaxed_in": "r²SCAN+rVV10", "starting_structure": "a calculated one, made by putting other elements into a structure from the Materials Project or the Crystallography Open Database and relaxing it with the learned potential PET-OMat"}, "ground_state": {"method": "r²SCAN+rVV10", "program": "dft", "energy_above_hull_meV_per_atom": 1, "magnetic_order": "none"}, "notes_on_the_results": {"notes": ["Relaxing moves the nearest atoms: 4 Te by 0.34 Å inwards on average.", "The crystal's gap in r²SCAN+rVV10 is 0.05 eV, and the vacancy leaves 2.0 holes in the valence band or near it. Electrons or holes crowd the band of so small a cell, and an estimate of that, 0.39 eV, has been taken off the energy. Even so, the vacancy's energy can lie 0.5 eV from a lone one's.", "A learned potential (PET-OMat) gave DFT its first guess, and found no other low minimum by pushing the atoms around this vacancy. From the undistorted crystal, DFT reached the same energy. Two further starting structures for DFT had a new bond between two of the vacancy's anions. Those gave no clearly lower form. Also relaxed: the same site from a starting structure with bonded anions, 0.65 eV higher (its largest move is Te's 0.89 Å and its shortest new contact is Te–Te at 2.82 Å); the same site from a starting structure with bonded anions, 1.07 eV higher (its largest move is Te's 1.05 Å and its shortest new contact is Te–Te at 2.84 Å). A hybrid might put the form with bonded anions lowest, since a functional without exact exchange favours holes that are spread out. HSE with 34.5% exact exchange and spin–orbit coupling puts the Te–Te pair of CdTe's Cd vacancy 0.52 eV under the tetrahedral form (Kavanagh et al., arXiv:2103.00984)."]}, "run_times": {"this_property": ["The learned potential PET-OMat, relaxations of a supercell with a vacancy (47 atoms, 1 defect position): 19 s on 16 vCPUs (AMD EPYC).", "r²SCAN+rVV10 relaxation in a fixed cell, 2 runs (12 k-points, 5 steps): 79 s (48 atoms) and 82 s (47 atoms) on 16 vCPUs (AMD EPYC).", "r²SCAN+rVV10 single point, 3 runs (47 atoms): from 1.7 min (12 k-points, spin-polarised) to 3.8 min (96 k-points) on 16 vCPUs (AMD EPYC), summing to 7.2 min.", "r²SCAN+rVV10 single point, 4 runs: from 63 s (8 atoms, 576 k-points) to 2.6 min (47 atoms, 12 k-points, spin-polarised) on 16 vCPUs (AMD EPYC), summing to 6.7 min.", "r²SCAN+rVV10 single point, 3 runs: from 19 s (8 atoms, 72 k-points) to 4.2 min (47 atoms, 12 k-points, spin-polarised) on 4 vCPUs, summing to 6.3 min.", "r²SCAN+rVV10 single point, 2 runs (47 atoms, 12 k-points, spin-polarised): 6 s each on one H100 GPU.", "r²SCAN+rVV10 relaxation in a fixed cell, 3 runs (47 atoms, 12 k-points): from 71 s (6 steps) to 2.1 min (8 steps) on 16 vCPUs (AMD EPYC), summing to 4.9 min.", "Together these used 6.2 vCPU-hours and 12 s of an H100.", "Its runs, timed or not, include those on the perfect crystal, but not any shared ones behind its element's energy."]}}